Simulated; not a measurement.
{"formula": "KCuGaF6", "space_group": "Pnma", "property": "electric field gradients and quadrupole couplings", "method": {"name": "r²SCAN+U (U = 3 eV on Cu)", "program": "dft", "known_error": "In our tests on 74 crystals, none a known magnet or with a U, 83 quadrupole couplings lay typically 10% from the measured ones, but small ones can be far off, and in four salts with nearly degenerate d orbitals Fe's Mössbauer splittings were mostly 1.6 to 3 times too large."}, "notes": ["The gradients are for atoms at rest. Vzz is the tensor's principal value of largest size. A coupling is the size of eQVzz/h, for the isotope's tabulated quadrupole moment Q (Stone, IAEA, INDC(NDS)-0833, 2021). A site's number counts its element's sites in the structure's order.", "The gradients are those of the magnetic state, whose order, uneven filling of the orbitals or slight distortion can give a site a gradient or an asymmetry that the structure's symmetry forbids. Where it makes a site's atoms differ, the largest is given. An NQR line leaves out the hyperfine field of that order, which would split it.", "The remaining notes are on the crystal's structure and ground state.", "A measured crystal that otherwise matches it is reported with a distortion to a lower symmetry, which the calculated one lacks.", "In our tests on five chlorides and bromides, the gap in r²SCAN with a U was up to 1.5 eV too narrow. We have tested no fluoride, whose gap may be several eV too narrow.", "r²SCAN+U can choose the wrong magnetic order, or give one to a crystal that really has none."], "caution": "Some of these results are doubtful; see the notes after them.", "structure": {"cell": {"a": 6.703, "b": 7.288, "c": 9.821}, "sites": [["K", "4c", 0.0005, 0.25, 0.3856], ["Cu", "4c", 0.1787, 0.25, 0.7369], ["Ga", "4a", 0, 0, 0], ["F", "4c", 0.0834, 0.25, 0.0219], ["F", "4c", 0.4193, 0.25, 0.834], ["F", "8d", 0.1129, 0.5035, 0.8249], ["F", "8d", 0.2479, 0.5665, 0.0722]], "relaxed_in": "r²SCAN+U (U = 3 eV on Cu)", "starting_structure": "a measured one from the Crystallography Open Database"}, "values": {"sites": {"K": {"Vzz_1e21_V_per_m2": 0.96, "asymmetry": 0.65, "isotope": "39K", "quadrupole_coupling_size_MHz": 1.41, "highest_NQR_line_MHz": 0.751}, "Cu": {"Vzz_1e21_V_per_m2": 26.2, "asymmetry": 0.32, "Vzz_axis": "towards a neighbouring F", "isotope": "63Cu", "quadrupole_coupling_size_MHz": 139, "highest_NQR_line_MHz": 70.9}, "Ga": {"Vzz_1e21_V_per_m2": 4.94, "asymmetry": 0.2, "isotope": "69Ga", "quadrupole_coupling_size_MHz": 20.4, "highest_NQR_line_MHz": 10.3}, "F1": {"Vzz_1e21_V_per_m2": 11.2, "asymmetry": 0.24}, "F2": {"Vzz_1e21_V_per_m2": 11.5, "asymmetry": 0.71}, "F3": {"Vzz_1e21_V_per_m2": 8.05, "asymmetry": 0.88}, "F4": {"Vzz_1e21_V_per_m2": 9.48, "asymmetry": 0.44}}}, "ground_state": {"method": "r²SCAN+U", "program": "dft", "energy_above_hull_meV_per_atom": 0, "magnetic_order": "antiferromagnetic"}, "notes_on_the_results": {"notes": ["By Löwdin's projections, Cu's d orbitals hold 9.14 electrons, and dxy + dx²−y² − (dxz + dyz)/2 − dz² is +0.79, with z along the axis of Vzz. These counts move charge from anions to cations, so they compare only between sites with like neighbours, and to about 0.03 electron. A positive imbalance makes Vzz more positive, but uneven p orbitals, which aren't counted, often outweigh it.", "Where the asymmetry is near 1, Vzz's sign and axis say little.", "The remaining notes are on the crystal's structure and ground state.", "The crystal's relaxation began in space group P2_1/c with 36 atoms in the primitive cell, and ended within 0.03 Å of the higher symmetry of space group Pnma.", "The electrons with a U may settle in several states, and this is the lowest that a search found in this cell."]}, "run_times": {"this_property": ["r²SCAN+U single point with electric field gradients (36 atoms, 90 k-points, spin-polarised): 2.0 min on 16 vCPUs (AMD EPYC).", "r²SCAN+U single point (36 atoms, 90 k-points, spin-polarised): 2.1 min on 16 vCPUs (AMD EPYC).", "Together these used 66 vCPU-minutes."]}}